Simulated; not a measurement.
{"formula": "Bi6MnSe10", "space_group": "R-3m", "property": "electric field gradients and quadrupole couplings", "method": {"name": "r²SCAN+rVV10", "program": "dft", "known_error": "In our tests on 74 crystals, none a known magnet or with a U, 83 quadrupole couplings lay typically 10% from the measured ones, but small ones can be far off, and in four salts with nearly degenerate d orbitals Fe's Mössbauer splittings were mostly 1.6 to 3 times too large."}, "notes": ["The gradients are for atoms at rest. Vzz is the tensor's principal value of largest size. A coupling is the size of eQVzz/h, for the isotope's tabulated quadrupole moment Q (Stone, IAEA, INDC(NDS)-0833, 2021, and for Bi arXiv:2503.19488). A site's number counts its element's sites in the structure's order. The gradients are calculated with harder PAW data than usual, which can change the gradients at elements other than Bi by about a tenth.", "Spin–orbit coupling is left out, which can move the gradients at and beside Bi. In our tests it moved some heavy elements' by next to nothing, and Bi's in Bi₂Se₃ by over half.", "The gradients are those of the magnetic state, whose order, uneven filling of the orbitals or slight distortion can give a site a gradient or an asymmetry that the structure's symmetry forbids. Where it makes a site's atoms differ, the largest is given. An NQR line leaves out the hyperfine field of that order, which would split it.", "The remaining notes are on the crystal's structure and ground state.", "The ground state leaves out spin–orbit coupling, which may narrow or close its gap.", "Without spin–orbit coupling, the gap in r²SCAN+rVV10 of a compound of Pb, Bi or Po can be far wider than the real one, as it is in PbTe and Bi₂Te₃.", "r²SCAN+rVV10 can choose the wrong magnetic order, or give one to a crystal that really has none."], "caution": "The crystal's structure or ground state is in some doubt; see the notes after the results.", "structure": {"cell": {"a": 4.109, "c": 97.428}, "sites": [["Bi", "6c", 0, 0, 0.2372], ["Bi", "6c", 0, 0, 0.2983], ["Bi", "6c", 0, 0, 0.4694], ["Mn", "3a", 0, 0, 0], ["Se", "6c", 0, 0, 0.051], ["Se", "6c", 0, 0, 0.1161], ["Se", "6c", 0, 0, 0.1811], ["Se", "6c", 0, 0, 0.3478], ["Se", "6c", 0, 0, 0.4133]], "relaxed_in": "r²SCAN+rVV10", "starting_structure": "a guess, made by putting other elements into another crystal's structure, and relaxing or resizing it with learned potentials"}, "values": {"sites": {"Bi1": {"Vzz_1e21_V_per_m2": 1.6, "asymmetry": 0.0, "Vzz_axis": "along c", "isotope": "209Bi", "quadrupole_coupling_size_MHz": 16.3, "highest_NQR_line_MHz": 2.72}, "Bi2": {"Vzz_1e21_V_per_m2": 0.015, "asymmetry": 0.0, "Vzz_axis": "along c", "isotope": "209Bi", "quadrupole_coupling_size_MHz": 0.157, "highest_NQR_line_MHz": 0.026}, "Bi3": {"Vzz_1e21_V_per_m2": 1.68, "asymmetry": 0.0, "Vzz_axis": "along c", "isotope": "209Bi", "quadrupole_coupling_size_MHz": 17.1, "highest_NQR_line_MHz": 2.85}, "Mn": {"Vzz_1e21_V_per_m2": 1.0, "asymmetry": 0.0, "isotope": "55Mn", "quadrupole_coupling_size_MHz": 7.96, "highest_NQR_line_MHz": 2.39}, "Se1": {"Vzz_1e21_V_per_m2": -3.1, "asymmetry": 0.0}, "Se2": {"Vzz_1e21_V_per_m2": 8.57, "asymmetry": 0.0}, "Se3": {"Vzz_1e21_V_per_m2": -2.26, "asymmetry": 0.0}, "Se4": {"Vzz_1e21_V_per_m2": 2.67, "asymmetry": 0.0}, "Se5": {"Vzz_1e21_V_per_m2": -2.35, "asymmetry": 0.0}}}, "ground_state": {"method": "r²SCAN+rVV10", "program": "dft", "energy_above_hull_meV_per_atom": 8, "magnetic_order": "ferromagnetic", "kind_of_order_is_decided_in_this_method": false}, "notes_on_the_results": {"notes": ["By Löwdin's projections, Bi1's p orbital along the axis of Vzz holds 0.78 electrons, and the two across it 0.79 each on average; Bi2's p orbital along the axis of Vzz holds 0.78 electrons, and the two across it 0.78 each on average; Bi3's p orbital along the axis of Vzz holds 0.78 electrons, and the two across it 0.79 each on average. These counts move charge from anions to cations, so they compare only between sites with like neighbours, and to about 0.03 electron. In our tests an imbalance of under 0.2 electron followed the gradient poorly.", "The remaining notes are on the crystal's structure and ground state.", "The magnetic order is undecided, since the lowest states are too close to rank with confidence.", "A further run with spin–orbit coupling ended with markedly other moments than the ground state's, which may or may not be the coupling's doing."]}, "run_times": {"this_property": ["r²SCAN+rVV10 single point with electric field gradients (17 atoms, 100 k-points, spin-polarised, 800 eV cutoff): 1.7 min on 16 vCPUs (AMD EPYC).", "r²SCAN+rVV10 single point (17 atoms, 100 k-points, spin-polarised): 47 s on 16 vCPUs (AMD EPYC).", "Together these used 39 vCPU-minutes."]}}